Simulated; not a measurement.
{"step": "BHN(C(CH3)(NCH3))(CH3)* → BN(C(CH3)(NCH3))(CH3)* + H*", "face": "Co(0001)", "about": "Part of a network of reactions for the thermal atomic layer deposition of Co on itself. The slab was cut from the crystal at rev-vdW-DF2's lattice (a = 2.478, c = 4.003 Å), and is 6.0 Å thick, with its lowest 50% of atoms held. It's a magnet in rev-vdW-DF2, with up to 1.7 μB on an atom, and the learned potentials that proposed its structures take no spin. In rev-vdW-DF2's tests of this slab with Cl, CO and an adatom, a finer k-mesh than the energies' moved an energy of adsorption by up to 0.02 eV (1.2%), a wider cell (where the site was the same) by 0.01 eV (0.7%), and more held layers by 0.02 eV (0.9%), where the percentages are of those energies' mean size. r²SCAN+rVV10 makes the clean slab a stronger magnet than rev-vdW-DF2 does (1.80 μB an atom against 1.67), and can stand apart on it: counted from CH₄ and H₂, it puts a C atom 0.67 eV higher, against at most 0.13 on the pure metals without spin.", "method": "Plane-wave PAW DFT in our DFT code. rev-vdW-DF2 made the structures and vibrations, from starts that learned potentials proposed, and r²SCAN+rVV10, optB88-vdW and RPBE are single points on those structures. optB88-vdW is close kin to rev-vdW-DF2, so their agreement shows little, and RPBE has no dispersion, so it binds large fragments too weakly. A star marks what is adsorbed. Each fragment is alone in its cell on a clean face, where a film that grows is crowded and rough. Energies are electronic, with no zero-point energy unless they say so. The slab is Co64, with its lowest 32 atoms held, in a cell of 0.85 nm² by 22.5 Å, with a dipole correction. Its k-mesh is 2×2 shifted for structures and 3×3 shifted for energies, which are extrapolated from a Gaussian smearing of 0.2 eV. Each energy had a search for lower electronic states. rev-vdW-DF2's also tested for a magnet, and the other methods have spin only where it found one. Wavenumbers are with the slab held still, so by the reduced mass the stretch of a bond to one of its atoms is too low, by up to about half where that atom is much the lighter. Reactants and products are each at their lowest found, and apart, from runs that aren't among those timed here. Atoms count as bonded within 1.22 times the sum of their covalent radii plus 0.1 Å, and hollows of different stacking aren't told apart.", "search": "The learned potential PET-MAD began 18 scans and 40 guesses with the bonds half made, and refined the lowest, which it also tried at 24 other places. Another learned potential climbed from 32 copies of the lowest tops. DFT tried 3 of the lowest paths, and a lower one may exist. Moves between sites and conformers are taken to be faster than the step. One calculator jumped between all these structures, which is the likely cause of any warning on its trajectory's energy.", "known_errors": ["Against 15 barriers of small molecules on Ru, Rh, Ir and NiAl, derived from measurements (three are those of functionals that match molecular beams, one of them RPBE), the mean absolute error was 0.41 eV (46% of the mean size) in rev-vdW-DF2, 0.50 (55%) in r²SCAN+rVV10, 0.35 (39%) in optB88-vdW and 0.16 (18%) in RPBE. On average rev-vdW-DF2 put the 7 from the gas 0.56 eV (77%) too low, the 5 splittings on the surface 0.29 eV (31%) too low and the 3 recombinations 0.28 eV (22%) too high. In rev-vdW-DF2, 29 differences between them of over 0.2 eV (0.87 on average) were 58% off, and 86% had the right sign. So rev-vdW-DF2 missed our pass mark (0.2 eV and 25%, with differences under 50% off and 85% right in sign). RPBE met it. Trends between faces are barely tested. No measured case had a halogen, a precursor or a large ligand, or was on Mo or a silicide.", "A random 162 steps were searched again on PET-MAD alone, about three times as hard and from another seed. In rev-vdW-DF2 its top was over 0.1 eV lower (about 14% of a typical barrier) in 24, and that much higher in 11. Only 10 of the lower ones were converged saddles that lead to the products, and those were at most 0.5 eV lower.", "As a test of the program alone, VASP made r²SCAN+rVV10 single points on the same structures for 1099 steps of smaller fragments without spin. Its barriers differed from our DFT code's by a mean 0.004 eV (0.6% of their mean size), and by at most 0.03."], "outcome": "The top is a saddle that was converged on DFT's forces, with a negative curvature along its mode. DFT relaxations from its two sides gave the structures before and after it. Those could stop at 0.05 eV/Å, so either may be a shelf and no true minimum.", "top_above_the_reactants_eV": {"rev-vdW-DF2": 0.06, "r²SCAN+rVV10": -0.12, "optB88-vdW": 0.0, "RPBE": -0.61, "range": "0.67 eV, 339% of their mean size (0.18 eV without RPBE)"}, "reaction_energy_eV": {"rev-vdW-DF2": -0.27, "r²SCAN+rVV10": -0.55, "optB88-vdW": -0.35, "RPBE": -1.01, "range": "0.74 eV, 136% of their mean size (0.28 eV without RPBE)", "signs": "agree"}, "rates": {"about": "By transition-state theory, at kT/h over the highest in free energy of the top and the two sides, with no tunnelling, diffusion or count of equivalent paths. Where two fragments meet, a constant is per site, and is to be multiplied by both coverages. The adsorbate's atoms vibrate harmonically on a rigid slab, with imaginary modes and those under 50 cm⁻¹ raised to that, which understates the entropy of what is loosely bound.", "°C": [200, 300, 400], "forward": "In every method its free energy only falls, so it's at the theory's ceiling of kT/h, about 1e13 per s.", "backward": {"rev-vdW-DF2_zero_point_change_to_the_top_eV": -0.04, "rev-vdW-DF2_prefactor_over_the_top_at_300_°C_per_s": "1.2e+13", "log10_rate_constant_per_s": {"rev-vdW-DF2": [8.2, 8.8, 9.2], "r²SCAN+rVV10": [5.2, 6.3, 7.1], "optB88-vdW": [7.4, 8.1, 8.6], "RPBE": [0.4, 2.3, 3.7], "range": [7.8, 6.5, 5.5], "range_without_RPBE": [3.0, 2.5, 2.1]}}}, "in_rev-vdW-DF2": {"apart": {"BHN(C(CH3)(NCH3))(CH3)*": "B to 3 Co; H to 1 Co; N to 1 Co; C to 1 Co; N to 2 Co", "BN(C(CH3)(NCH3))(CH3)*": "B to 3 Co; N to 1 Co", "H*": "H to 3 Co"}, "along_the_path": {"before": {"eV_against_the_top_on_the_structures_mesh": -0.03, "parting_B1–H2_Å": 1.43, "bonded": "B to 3 Co; H to 1 Co; N to 1 Co"}, "top": {"eV_against_the_top_on_the_structures_mesh": 0.0, "parting_B1–H2_Å": 1.71, "bonded": "B to 3 Co; H to 1 Co; N to 1 Co"}, "after": {"eV_against_the_top_on_the_structures_mesh": -0.29, "parting_B1–H2_Å": 2.7, "bonded": "B to 3 Co; H to 3 Co; N to 1 Co"}}, "at_the_top": {"bonds_to_the_slab_Å": {"B1–Co(s)": [1.85, 2.05, 2.07], "H2–Co(s)": [1.51], "N13–Co(s)": [2.02]}, "own_bonds_Å": {"B1–N3": 1.46, "N3–C4": 1.46, "N3–C8": 1.36, "C8–C9": 1.5, "C8–N13": 1.32, "N13–C14": 1.46}, "bader_charge_e": -0.16, "bader_charges_e": {"B1": 0.72, "N3": -1.46, "C4": 0.34, "C8": 1.01, "C9": 0.02, "N13": -1.09, "C14": 0.31}, "work_function_eV": {"clean": 5.21, "with_it": 3.27}, "d_band_centre_of_the_bonded_atoms_when_clean_eV": -1.39, "moment_of_the_cell_μB": {"clean": 106.89, "with_it": 104.88}, "largest_move_of_a_slab_atom_Å": 0.41, "wavenumbers_cm-1": "449i 47 62 88 97 120 157 170 191 208 225 237 275 330 374 382 459 563 572 593 787 951 1005 1020 1063 1068 1098 1104 1156 1273 1351 1365 1381 1397 1418 1427 1437 1446 1448 1464 1514 1860 2825 2910 2926 2950 2952 2987 2998 3019 3066", "structure_Å": "B1 0.00 0.00 1.39; H2 1.40 -0.99 1.40; N3 -0.20 0.27 2.81; C4 0.84 0.83 3.65; H5 1.06 0.18 4.52; H6 1.75 0.92 3.05; H7 0.57 1.84 4.01; C8 -1.46 -0.03 3.23; C9 -1.87 0.26 4.64; H10 -1.10 0.81 5.19; H11 -2.09 -0.67 5.19; H12 -2.80 0.86 4.65; N13 -2.27 -0.55 2.33; C14 -3.61 -0.89 2.80; H15 -4.14 -1.47 2.02; H16 -4.21 0.01 3.02; H17 -3.58 -1.53 3.70; Co(s) -0.39 1.44 -0.01; Co(s) 0.92 -0.78 -0.02; Co(s) -1.68 -0.70 0.41"}}, "notes": ["In r²SCAN+rVV10, RPBE the top lies below the reactants or the products, so the barrier is only the rise to the higher of those."], "run_times": ["a search for a fragment's poses with the learned potential PET-MAD (81 atoms): 607 s on 16 vCPUs (AMD EPYC).", "a search for a step's saddles with the learned potential PET-MAD (81 atoms): 703 s on 16 vCPUs (Intel Xeon).", "rev-vdW-DF2 search for a saddle and its ends in our DFT code, with the learned potential PET-MAD choosing the steps, 2 runs (81 atoms): 689 to 756 s each on 16 vCPUs (AMD EPYC, Intel Xeon).", "rev-vdW-DF2 relaxation of a slab in our DFT code (64 atoms): 82 s on 16 vCPUs (Intel Xeon).", "rev-vdW-DF2 single point on a slab in our DFT code, with a search for lower electronic states, 3 runs (64 to 81 atoms): 138 to 429 s each on 16 vCPUs (Intel Xeon).", "r²SCAN+rVV10 single point on a slab in our DFT code, with a search for lower electronic states, 2 runs (64 to 81 atoms): 241 to 384 s each on 16 vCPUs (AMD EPYC, Intel Xeon).", "optB88-vdW single point on a slab in our DFT code, with a search for lower electronic states, 2 runs (64 to 81 atoms): 152 to 277 s each on 16 vCPUs (AMD EPYC, Intel Xeon).", "RPBE single point on a slab in our DFT code, with a search for lower electronic states, 2 runs (64 to 81 atoms): 124 to 194 s each on 16 vCPUs (AMD EPYC, Intel Xeon).", "searches for saddles and their ends with a learned potential, and not DFT (81 atoms): 17 s on one shared H100.", "rev-vdW-DF2 force constants of an adsorbate by finite differences in our DFT code, 3 runs (81 atoms): 685 to 1,220 s each on 16 vCPUs (AMD EPYC)."]}